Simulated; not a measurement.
{"formula": "Ca3Fe5Sn3O16", "space_group": "Pm", "property": "altermagnetism and spin splitting", "method": {"name": "r²SCAN+U (U = 2.5 eV on Fe)", "program": "dft", "known_error": "Its classing of a given order agreed with a second analysis for all 137 antiferromagnets in our tests, so it is as sure as the calculated order and structure."}, "notes": ["These values belong to the calculated collinear order, which may well not be the real one, and another order would have others.", "The values leave out spin–orbit coupling.", "The remaining notes are on the crystal's structure and ground state.", "r²SCAN+U can choose the wrong magnetic order, or give one to a crystal that really has none."], "caution": "The crystal's structure or ground state is in some doubt; see the notes after the results.", "structure": {"cell": {"a": 9.322, "b": 3.101, "c": 10.839, "beta": 90.24}, "sites": [["Ca", "1a", 0, 0, 0], ["Ca", "1a", 0.4942, 0, 0.1975], ["Ca", "1b", 0.0121, 0.5, 0.4934], ["Fe", "1a", 0.3181, 0, 0.9648], ["Fe", "1a", 0.3255, 0, 0.4462], ["Fe", "1a", 0.8228, 0, 0.2282], ["Fe", "1a", 0.8323, 0, 0.7357], ["Fe", "1b", 0.1669, 0.5, 0.2353], ["Sn", "1b", 0.2042, 0.5, 0.7335], ["Sn", "1b", 0.6625, 0.5, 0.9401], ["Sn", "1b", 0.6783, 0.5, 0.4594], ["O", "1a", 0.0507, 0, 0.6824], ["O", "1a", 0.1278, 0, 0.3653], ["O", "1a", 0.2292, 0, 0.1297], ["O", "1a", 0.3337, 0, 0.7789], ["O", "1a", 0.5411, 0, 0.4853], ["O", "1a", 0.6398, 0, 0.8194], ["O", "1a", 0.7281, 0, 0.0577], ["O", "1a", 0.8325, 0, 0.4187], ["O", "1b", 0.1648, 0.5, 0.9205], ["O", "1b", 0.2613, 0.5, 0.5519], ["O", "1b", 0.3646, 0.5, 0.3216], ["O", "1b", 0.4632, 0.5, 0.019], ["O", "1b", 0.6674, 0.5, 0.27], ["O", "1b", 0.7923, 0.5, 0.6231], ["O", "1b", 0.872, 0.5, 0.8644], ["O", "1b", 0.9641, 0.5, 0.1738]], "relaxed_in": "r²SCAN+U (U = 2.5 eV on Fe)", "starting_structure": "a calculated one from the Materials Project"}, "values": {"is_altermagnet": false, "largest_spin_moment_within_a_sphere_μB": 4.02}, "ground_state": {"method": "r²SCAN+U", "program": "dft", "energy_above_hull_meV_per_atom": 65, "magnetic_order": "antiferromagnetic", "kind_of_order_is_decided_in_this_method": false}, "notes_on_the_results": {"notes": ["In the calculated order, spins are parallel out to 3.13 Å, and opposed in all of the Fe3–Fe5 pairs at 3.56 Å and in all of the Fe1–Fe5 pairs at 3.61 Å. An element's sites are numbered as they come in the structure. The real crystal's pattern can be another.", "It isn't an altermagnet, since a translation takes one spin's atoms to the other's, which makes the two spins' bands the same at every k-point. None of the orders that were searched is one.", "The remaining notes are on the crystal's structure and ground state.", "The magnetic order is undecided, since the lowest states are too close to rank with confidence.", "The ground state's Fermi level lies about 0.7 eV above a gap of about 1.1 eV, with 2 electrons between them for every 54 atoms.", "The crystal comes out as a metal with its U, which suits insulators: a U favours moments, and an order of charges or orbitals that would open a gap can be missed."]}}